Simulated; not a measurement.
{"formula": "SrMg2Au2", "space_group": "P4/mmm", "property": "plasma frequency and Fermi velocity", "method": {"name": "r²SCAN", "program": "The DFT code and BoltzTraP2 26.3.1", "known_error": "In our tests on 28 metals, its plasma frequencies missed the measured ones by 13% in the median and were mostly too high, most of all in the magnets Fe and FeSn, at 1.7 and 2.6 times the measured."}, "notes": ["BoltzTraP2 interpolated the bands from 7200 irreducible k-points. The sums over the Fermi surface are at 300 K, without spin–orbit coupling. The plasma frequency is Drude's, unscreened. All electrons are taken to have one mean free path λ, which isn't calculated. Correlations that make electrons heavier are left out."], "caution": "The crystal's structure or ground state is in some doubt; see the notes after the results.", "values": {"plasma_frequency_eV": 6.11, "rms_fermi_velocity_1e5_m_per_s": 7.94, "resistivity_times_mean_free_path_1e-16_ohm_m2": 11.7, "lowest_plasma_frequency_eV": 5.79, "highest_plasma_frequency_eV": 6.71, "resistivity_times_mean_free_path_along_best_axis_1e-16_ohm_m2": 10.3, "resistivity_times_mean_free_path_along_worst_axis_1e-16_ohm_m2": 12.6}, "structure": {"cell": {"a": 4.318, "c": 6.361}, "sites": [["Sr", "1a", 0, 0, 0], ["Mg", "2e", 0, 0.5, 0.5], ["Au", "2h", 0.5, 0.5, 0.2202]], "relaxed_in": "r²SCAN", "starting_structure": "a calculated one from the Alexandria database"}, "ground_state": {"method": "r²SCAN", "program": "dft", "energy_above_hull_meV_per_atom": 59, "magnetic_order": "none"}, "notes_on_the_results": {"notes": ["The plasma frequency is 5.79 eV in the ab plane and 6.71 along c, with a root mean square of 6.11. On their own k-mesh, these sums have 0.54 states per eV and atom at the Fermi level.", "The resistivity times λ is 12.6 × 10⁻¹⁶ Ω m² in the ab plane and 10.3 along c, with a harmonic mean of 11.7.", "The remaining notes are on the crystal's structure and ground state.", "The crystal lies 59 meV per atom above another structure of this formula, one from OQMD in space group I4/mmm.", "Spin–orbit coupling takes the ground state's density of states at the Fermi level from 0.52 to 0.41 per eV per atom."]}, "run_times": {"this_property": ["r²SCAN single point with band energies, 7 runs (5 atoms, 384 k-points): from 18 s (bands at 75 k-points) to 24 s (bands at 320 k-points) on 4 vCPUs (Intel Xeon), summing to 2.4 min.", "r²SCAN single point with band energies, 8 runs (5 atoms, 384 k-points): from 4 s (bands at 396 k-points) to 15 s (bands at 1,800 k-points) on 16 vCPUs, summing to 73 s.", "BoltzTraP2, band interpolation and Boltzmann transport, 5 runs (5 atoms, 6 bands): from 11 s (75 irreducible k-points) to 53 s (2,662 irreducible k-points) on 4 vCPUs, summing to 1.7 min.", "BoltzTraP2, band interpolation and Boltzmann transport (5 atoms, 6 bands, 7,200 irreducible k-points): 4.1 min on 32 vCPUs (AMD EPYC).", "Together these used 2.8 vCPU-hours."]}}